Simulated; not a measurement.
{"formula": "Ca2CeMoO6", "space_group": "P2_1/c", "property": "refractive index and optical absorption", "method": {"name": "r²SCAN+U by independent particles, moved to HSE06's gap, without excitons, local fields, phonons or spin–orbit coupling", "program": "dft", "known_error": "We have no test on magnets, and in our tests on 54 other crystals with direct gaps over 1.2 eV, it missed the refractive index measured below the gap by 3% on average."}, "notes": ["In a magnet one shift for all transitions is crude, and those within an ion's own shell, which colour many such crystals, are missing. r²SCAN+U misplaces the f levels of Ce, so the transitions from or to them are unreliable.", "The onsets share the error of HSE06's gap. In our one test on a magnet of a 4d or 5d metal HSE06's gap was about 2 eV wider than the measured one, and in 44 magnetic insulators of 3d metals it missed by 0.7 eV on average.", "Coordinates of k are in the reciprocal axes of the conventional cell.", "The remaining notes are on the crystal's structure and ground state.", "The gap in r²SCAN+U may be too narrow, but a U on Mo or W can also open a gap in a crystal that is really a metal.", "r²SCAN+U can choose the wrong magnetic order, or give one to a crystal that really has none."], "caution": "Some of these results are doubtful; see the notes after them.", "structure": {"cell": {"a": 5.637, "b": 5.853, "c": 9.88, "beta": 124.82}, "sites": [["Ca", "4e", 0.228, 0.0545, 0.7468], ["Ce", "2a", 0, 0, 0], ["Mo", "2d", 0.5, 0, 0.5], ["O", "4e", 0.1415, 0.1944, 0.4395], ["O", "4e", 0.2525, 0.7155, 0.4318], ["O", "4e", 0.3845, 0.0516, 0.2669]], "relaxed_in": "r²SCAN+U (U = 1 eV on Ce and 2.7 eV on Mo)", "starting_structure": "a calculated one from the Alexandria database"}, "values": {"refractive_index_at_long_wavelengths": 2.31, "electronic_permittivity": 5.33, "refractive_index_at_589_nm": 2.43, "refractive_index_at_589_nm_by_polarisation": {"nearly perpendicular to the ab plane": 2.05, "along b": 2.63, "at 8° from a": 2.57}, "birefringence_at_long_wavelengths": 0.073, "birefringence_at_589_nm": 0.575, "abbe_number": null, "onset_of_direct_absorption_at_1_per_μm_eV": 1.68, "onset_above_band_gap_eV": 0.38, "onset_of_direct_absorption_at_10_per_μm_eV": 1.94, "direct_absorption_at_589_nm_per_μm": 14, "efficiency_of_an_ideal_solar_cell_0.5_μm_thick_by_direct_absorption_percent": 21.3}, "ground_state": {"method": "r²SCAN+U", "program": "dft", "energy_above_hull_meV_per_atom": 63, "magnetic_order": "ferromagnetic"}, "notes_on_the_results": {"notes": ["Every transition is moved up by 0.48 eV, which makes the least direct gap 1.49 eV, as in HSE06. The band gap in HSE06 is 1.30 eV, and without phonons nothing is absorbed between the two.", "The transition across r²SCAN+U's least direct gap, at the zone-boundary point k = (0.5, 0.5, −0.5), is forbidden or nearly so: its Kane energy 2|p|²/m is under 0.01 eV. The first transition at that point whose mean Kane energy is 1 eV or more lies 2.81 eV higher.", "The polarisations' onsets lie close together: their spread, from where one reaches 1 per μm to where all do, is 0.04 eV.", "Up to 8 eV, the mean ε₂, smoothed by 0.1 eV, has peaks of 3.2 at 2.1 eV and 4.0 at 4.7 eV.", "Light of 589 nm lies above the direct gap, so the index there is the real part of a complex one, which we haven't tested and which can change fast with the wavelength. The mean index doesn't rise from 656 nm to 486, where it is 2.72 and 1.88, so it has no Abbe number.", "Sunlight (AM1.5G) offers 35.8 mA/cm² above the band gap of 1.30 eV, of which a film 500 nm thick on a mirror, with no reflection at its front, absorbs 23.3 by direct transitions. With only the radiative loss of a perfect absorber with that gap, a film's efficiency would be 21.3%.", "HSE06 can hold up moments and open a false gap in a compound of a 4d or 5d metal that is really a metal, as many ruthenates and molybdates are."]}, "run_times": {"this_property": ["HSE06 single point with band energies, 2 runs (20 atoms, 36 k-points, bands at 6 k-points, spin-polarised): 8.1 to 8.2 min each on 16 vCPUs (Intel Xeon).", "PBEsol+U single point, 2 runs (20 atoms, 12 k-points, spin-polarised): 31 to 39 s each on 4 vCPUs (Intel Xeon).", "PBEsol+U search for the lowest filling of the orbitals (20 atoms, 12 k-points, spin-polarised, light settings): 2.6 min on 4 vCPUs (Intel Xeon).", "r²SCAN+U single point with independent-particle optics, 2 runs (20 atoms, 192 k-points, spin-polarised): 63 s (1 k-point for the optics, 80 empty bands) and 41 min (113 empty bands, k·p interpolation between the k-points) on 16 vCPUs.", "Together these used 16 vCPU-hours."]}}